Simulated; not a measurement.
{"formula": "Ba2Np2O7", "space_group": "Imma", "property": "relaxed structure and formation energy", "method": {"name": "r²SCAN", "program": "dft", "known_error": "On compounds of Pa to Cm in our tests, with or without rVV10, it missed over 50 measured formation enthalpies by 0.07 to 0.08 eV per atom and 147 volumes by 2.2% on average."}, "notes": ["A learned potential took the relaxation's first steps, and DFT finished it. No distortion of lower symmetry was looked for, except any that an order of spins or orbitals brings, so the crystal may be unstable against one.", "The values with spin–orbit coupling rest on a further run, with no atom moved and the spins started along c. All the others leave it out. With Pa to Cm we haven't tested the coupling's effect on the formation energy against measurement, and it can differ much between functionals and between programs.", "The hull is built from a list of measured and predicted phases of these elements, in the same method. Most of those were relaxed by a learned potential and then loosely by DFT, which in a few left the potential's cell as it was.", "In our tests the cohesive energies of Th to Cm missed by up to 1 eV per atom.", "A label such as Ba1 counts that element's sites, in the structure's order.", "The formation energy is relative to bcc Ba, α-Np and O₂ molecules.", "Our list of phases has no other structure of this formula, so none was compared.", "A partly filled 5f shell has several states in r²SCAN, and a calculation can end in one that is up to 0.1 eV per atom above the lowest, with another gap and another ranking of the magnetic orders.", "The moments on neptunium are the spins alone, without the orbital moment, which opposes the spin and is usually as large or larger. The real moments on neptunium, and their order, may be quite different, or they may vanish.", "Neptunium has no stable isotope, so this crystal is radioactive.", "Its two gaps alone don't show whether spin–orbit coupling has inverted the bands.", "With spin–orbit coupling a gap in r²SCAN is usually too narrow, unless the bands are inverted, so it needn't be nearer the real one than the gap without.", "r²SCAN can choose the wrong magnetic order, or give one to a crystal that really has none."], "caution": "Some of these results are doubtful; see the notes after them.", "values": {"formation_energy_eV_per_atom": -3.361, "energy_above_hull_meV_per_atom": 12, "cohesive_energy_eV_per_atom": 6.33, "band_gap_eV": 0.67, "gap_is_direct": true, "least_direct_gap_eV": 0.67, "density_g_per_cm3": 7.61, "volume_Å3_per_atom": 17.06, "magnetic_order": "ferromagnetic", "kind_of_order_is_decided_in_this_method": true, "net_moment_μB_per_formula_unit": 4.0, "formation_energy_with_spin_orbit_eV_per_atom": -3.387, "band_gap_with_spin_orbit_eV": 0.46, "dimensions_of_bonding": 3, "is_polar": false, "nearest_neighbours_Å": {"Np–O": 2.02, "Ba–O": 2.57}, "neighbours": {"Ba1": "8 O (2 at 2.57, 4 at 2.81 and 2 at 3.10 Å) [BaO₈ hexagonal bipyramid]", "Ba2": "8 O (4 at 2.73 and 4 at 2.97 Å)", "Np1 and Np2": "6 O at 2.02 to 2.23 Å [NpO₆ octahedron, uneven bonds, angles 81 to 99°]", "O1 and O3": "2 Np at 2.13 to 2.23 Å (135 to 140° apart) and 2 Ba at 2.81 to 3.10 Å", "O2": "1 Np at 2.02 Å and 3 Ba (1 at 2.57 and 2 at 2.73 Å)"}, "lowest_mixture_of_other_formulas": [{"formula": "Ba2NpO5", "space_group": "C2/c", "share_of_atoms": 0.727, "formation_energy_eV_per_atom": -3.254, "structure_is_from": "Alexandria"}, {"formula": "NpO2", "space_group": "Fm-3m", "share_of_atoms": 0.273, "formation_energy_eV_per_atom": -3.689, "structure_is_from": "the Materials Project"}], "energy_above_that_mixture_meV_per_atom": 12}, "structure": {"cell": {"a": 8.18, "b": 11.275, "c": 8.141}, "sites": [["Ba", "4a", 0, 0, 0], ["Ba", "4c", 0.25, 0.25, 0.25], ["Np", "4b", 0, 0, 0.5], ["Np", "4d", 0.25, 0.25, 0.75], ["O", "4e", 0, 0.25, 0.8414], ["O", "8h", 0, 0.0923, 0.288], ["O", "16j", 0.2067, 0.1204, 0.5642]], "relaxed_in": "r²SCAN", "before_relaxation": {"source": "a guess, made by putting other elements into another crystal's structure, and relaxing or resizing it with learned potentials", "space_group": "Imma", "cell": {"a": 8.133, "b": 11.256, "c": 8.175}, "sites": [["Ba", "4a", 0, 0, 0], ["Ba", "4c", 0.25, 0.25, 0.25], ["Np", "4b", 0, 0, 0.5], ["Np", "4d", 0.25, 0.25, 0.75], ["O", "4e", 0, 0.25, 0.8383], ["O", "8h", 0, 0.092, 0.2884], ["O", "16j", 0.2069, 0.1196, 0.5649]]}}, "notes_on_the_results": {"notes": ["Through its 8 O, Ba1 shares edges with 4 Ba and 6 Np, and corners with 2 Ba and 2 Np. Through its 8 O, Ba2 shares edges with 6 Ba and 6 Np. Through its 6 O, Np1 shares edges with 6 Ba, and corners with 2 Ba and 4 Np (Np–O–Np 135°). Through its 6 O, Np2 shares edges with 6 Ba, and corners with 6 Np (Np–O–Np 135 to 140°).", "The relaxed crystal is itself among the listed phases, one built by analogy with a form of Ba₂U₂O₇.", "The gap depends on the magnetic order: on the k-points of the final runs in r²SCAN, an order with opposed spins at +5.7 meV per Np has a gap about 0.3 eV wider than the given order's.", "The band gap is direct, at Γ. Both edges of the gap belong to the majority spin. r²SCAN puts the filled 5f levels of neptunium too high and the empty ones too low, so the real gap may be much wider than r²SCAN's, as it was by 1.5 to 2 eV in our tests of three dioxides.", "A run with spin–orbit coupling can settle in several states, so it was started both afresh and from the saved density of a run without the coupling. The two ended 2 meV per Np atom apart, which is too close to rank. The values with the coupling are those of the start from the density, and the fresh start had a gap of 0.62 eV. These starts can't rule out a still lower state. Each run that read the density was on the DFT code, and its time includes a repeat of the run that saved it."]}, "run_times": {"relaxation_and_ground_state": ["The learned potential PET-OMat, first guess at the structure, which DFT may not use (22 atoms): 12 s on 4 vCPUs (AMD EPYC).", "r²SCAN single point, 2 runs (22 atoms): 72 s (4×4×4 k-mesh, light settings) and 2.5 min (3×3×3 k-mesh, spin-polarised) on 4 vCPUs (Intel Xeon).", "r²SCAN single point, 30 runs (spin-polarised): from 50 s (22 atoms, 4×4×4 k-mesh, light settings) to 13 min (22 atoms, 5×5×5 k-mesh) on 16 vCPUs (Intel Xeon), summing to 1.9 h.", "r²SCAN relaxation, 2 runs (22 atoms, spin-polarised): 3.1 min (4×4×4 k-mesh, 6 steps) and 83 min (5×5×5 k-mesh, 32 steps) on 16 vCPUs (Intel Xeon).", "r²SCAN relaxation (22 atoms, 5×5×5 k-mesh, spin-polarised, 26 steps): 78 min on 32 vCPUs (Intel Xeon).", "r²SCAN single point with band energies, 3 runs (22 atoms, spin-polarised): from 41 s (3×3×3 k-mesh, bands at 12 k-points) to 2.6 min (5×5×5 k-mesh, bands at 20 k-points) on 16 vCPUs (Intel Xeon), summing to 5.8 min.", "r²SCAN+SOC single point with band energies, 2 runs (22 atoms, 3×3×3 k-mesh): 3.7 min (bands at 12 k-points) and 17 min (with a search for the band edges over many further k-points) on 16 vCPUs (Intel Xeon).", "r²SCAN+SOC single point with band energies, 2 runs (22 atoms, 3×3×3 k-mesh): 12 min (bands at 12 k-points) and 43 min (with a search for the band edges over many further k-points) on 4 vCPUs (Intel Xeon).", "Together these used 106 vCPU-hours."]}}